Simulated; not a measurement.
{"formula": "Cs3USe4", "space_group": "P2/c", "property": "magnetic ground state among collinear orders", "method": {"name": "r²SCAN+rVV10", "program": "dft", "known_error": "On compounds of Ce, Yb and the actinides in our tests, it told rightly whether a magnet has a net moment or is an antiferromagnet in 29 of 41, and gave moments to 30 of 43 that have no magnetic order. Its competing phases and elements may have used any of our builds. Put on one zero, their energies agreed within 0.13 meV per atom in nine of ten, but about one magnetic run in fifty ended in another state."}, "notes": ["The moments are spins alone, and a site's is that within a sphere whose radius is about 0.4 of its atom's shortest bond.", "A label such as Se1 counts that element's sites, in the structure's order.", "The values with spin–orbit coupling rest on a further run, with no atom moved and the spins started along c. All the others leave it out. A small change in an actinide's spin doesn't show that the coupling matters little.", "A partly filled 5f shell has several states in r²SCAN, and a calculation can end in one that is up to 0.1 eV per atom above the lowest, with another gap and another ranking of the magnetic orders.", "The moments on uranium are the spins alone, without the orbital moment, which opposes the spin and is usually as large or larger. The real moments on uranium, and their order, may be quite different, or they may vanish.", "r²SCAN puts the filled 5f levels of uranium too high and the empty ones too low, so the real gap may be much wider than r²SCAN's.", "With spin–orbit coupling a gap in r²SCAN+rVV10 is usually too narrow, so it needn't be nearer the real one than the gap without."], "caution": "Some of these results are doubtful; see the notes after them.", "values": {"magnetic_order": "antiferromagnetic", "kind_of_order_is_decided_in_this_method": true, "net_moment_μB_per_formula_unit": 0.0, "site_moments_μB": {"U": [1.35, -1.35], "Se1": [0.05, -0.05]}, "with_spin_orbit": {"sizes_of_spin_moments_μB": {"U": 1.21}}, "without_it_on_the_same_k_points": {"sizes_of_spin_moments_μB": {"U": 1.35}}, "list_of_orders": [{"order": "the ground state's order (spins opposed in all of the U–U pairs at 4.38 Å, all at 8.51 Å and none at 8.60 Å)", "energy_meV_per_magnetic_atom": -11.1}, {"order": "spins opposed in all of the U–U pairs at 4.38 Å, none at 8.51 Å and none at 8.60 Å", "energy_meV_per_magnetic_atom": -11.0}, {"order": "spins opposed in all of the U–U pairs at 4.38 Å, none at 8.51 Å and all at 8.60 Å", "energy_meV_per_magnetic_atom": -10.7}, {"order": "spins opposed in all of the U–U pairs at 4.38 Å, all at 8.51 Å and all at 8.60 Å", "energy_meV_per_magnetic_atom": -10.7}, {"order": "parallel spins", "energy_meV_per_magnetic_atom": 0}]}, "structure": {"cell": {"a": 8.707, "b": 9.75, "c": 7.63, "beta": 108.41}, "sites": [["Cs", "2e", 0, 0.0979, 0.25], ["Cs", "2e", 0, 0.6051, 0.25], ["Cs", "2f", 0.5, 0.3953, 0.25], ["U", "2f", 0.5, 0.89, 0.25], ["Se", "4g", 0.2893, 0.3008, 0.5582], ["Se", "4g", 0.3264, 0.097, 0.007]], "relaxed_in": "r²SCAN+rVV10", "starting_structure": "a guess, made by putting other elements into another crystal's structure, and relaxing or resizing it with learned potentials"}, "ground_state": {"method": "r²SCAN+rVV10", "program": "dft", "energy_above_hull_meV_per_atom": 0}, "notes_on_the_results": {"notes": ["By their coarse meshes of k-points, the list's energies can be several meV off.", "Spins are opposed in all of the U–U pairs at 4.38 Å. The spins form alternating (1 0 −2) layers, 3.8 Å apart.", "This is the lowest state found from ten collinear starts. The list's distances and energies, per U, are from rougher runs with fewer k-points, on the structure relaxed from parallel spins. With the full k-points, and relaxed only where that promised a gain, this state lies 11.0 meV per U below parallel spins. Relaxing this order promised next to no gain, so its structure is the one to which the parallel start relaxed. The list leaves out further states, from −5.7 up.", "The ground state's band edges weren't searched for again with spin–orbit coupling, so its gap with that may be too wide."]}}